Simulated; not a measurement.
{"guest": "Nb", "face": "Ni(111)", "about": "Nb in place of Ni, from the face inwards. That bears on whether it gathers at the face of a growing film of Ni, or is buried in it.", "method": "Plane-wave PAW DFT in VASP 6.6.1, with its usual datasets at 450 eV. rev-vdW-DF2 made the structures, from the proposals of the learned potential PET-MAD. RPBE, BEEF-vdW and r²SCAN+rVV10 are single points on those, with all lengths scaled to each one's own lattice. The face is an ideal one, in a small cell with no other defect, and energies are electronic unless they say otherwise. The slab is Ni54, 10.1 Å thick with its lowest 18 atoms held, in a cell of 0.48 nm² by 23.6 Å. Its k-mesh is 3×3 for structures and 5×5 for energies, which are extrapolated from a Gaussian smearing of 0.2 eV, and have a dipole correction. The slab is a ferromagnet in every run, and rev-vdW-DF2's nonlocal term has its form for spin. Against rev-vdW-DF2's, lengths are +1.8% in RPBE, +1.2% in BEEF-vdW, -0.6% in r²SCAN+rVV10. The guest is counted from solid Nb, and the atom that it replaces from ferromagnetic solid Ni.", "search": "One Ni atom was replaced in each of 3 of its planes. At each site, PET-MAD relaxed 32 starts up to 1.5 Å off the site, and DFT the lowest one or two that stayed within 2.4 Å of it and left the other atoms on theirs. Any structure in which whole planes of the film had slid was set aside, even if lower, since these values are for the unfaulted film. The guest may be lower between the atoms, on top of the face, or where a neighbour has filled the site, none of which is sought here, and nor is any barrier.", "known_errors": ["Our check against measurements, mostly quoted ones, had only lone atoms in pure metals, with no halogen and only two on a lattice site. It added the interstitials' zero-point energies. For the deepest H's energy against the enthalpy of solution in the bulk, in 14 cases (H), rev-vdW-DF2 was off by a mean 0.11 eV (24% of their mean size), and by 21% in the changes between them, which met our mark. The first figure is 42% in RPBE, 52% in BEEF-vdW and 23% in r²SCAN+rVV10. For the face's state against the deepest, beside the enthalpy of segregation, in 15 cases (C, S, Si and H), rev-vdW-DF2 was off by a mean 0.29 eV (23% of their mean size), and by 56% in the changes between them, which missed our mark. The first figure is 25% in RPBE, 25% in BEEF-vdW and 30% in r²SCAN+rVV10. Those on a lattice site were off by 0.70 eV (50%) and 0.75 eV (79%), against measurements that we had marked beforehand as weak.", "In random samples, the differences between a case's states and tops moved by a mean 0.01 eV (1% of their mean size) and at most 0.10 eV, in 174 cases, with two more k-points each way in rev-vdW-DF2. Lone atoms' formation energies then moved by a mean 0.01 eV (1% of their mean size) and at most 0.14 eV, in 171 cases. The Bader charges' grid wasn't tested.", "Our DFT code, a second code with its own datasets, differed on the energies between states and tops by a mean 0.02 eV (1% of their mean size) and at most 0.14 eV, in 122 cases, and in r²SCAN+rVV10 by a mean 0.02 eV (1% of their mean size) and at most 0.15 eV, in 122 cases. It didn't repeat the formation energies.", "On lattice sites, a larger slab moved those differences in rev-vdW-DF2 by a mean 0.11 eV (13% of their mean size) and at most 0.53 eV, in 18 cases, and the formation energies by a mean 0.09 eV (5% of their mean size) and at most 0.59 eV, in 20 cases.", "Between the atoms, a larger slab moved those differences in rev-vdW-DF2 by a mean 0.08 eV (4% of their mean size) and at most 0.37 eV, in 9 cases, and the formation energies by a mean 0.05 eV (4% of their mean size) and at most 0.20 eV, in 9 cases.", "With three times the starts, on the same potential, 1 of 119 states and 1 of 15 tops were new or over 0.05 eV lower."], "sites": [{"site_under_the_outermost_atoms_Å": 0.0, "the_guest_lies": "in the site", "formation_energy_eV": {"rev-vdW-DF2": -0.66, "RPBE": -0.49, "BEEF-vdW": -0.44, "r²SCAN+rVV10": -0.21, "range": "0.45 eV, 100% of their mean size", "signs": "agree"}, "energy_over_that_at_4.0_Å_eV": {"rev-vdW-DF2": 0.08, "RPBE": 0.18, "BEEF-vdW": 0.21, "r²SCAN+rVV10": 0.09, "range": "0.13 eV, 93% of their mean size", "signs": "agree"}, "in_rev-vdW-DF2": {"move_off_the_site_Å": 0.15, "height_over_the_clean_face's_outermost_atoms_Å": 0.15, "nearest_neighbours_Å": {"Ni": [2.5, 2.5, 2.5, 2.5, 2.5, 2.5, 2.55, 2.55, 2.55]}, "bader_charge_e": 1.08, "largest_move_of_a_film_atom_Å": 0.05, "change_of_the_cell's_moment_μB": -4.3, "it_and_its_neighbours_Å": "Nb 0.00 0.00 0.15; Ni -1.25 -2.16 0.03; Ni 1.25 -2.16 0.03; Ni 2.49 0.00 0.03; Ni -2.49 0.00 0.03; Ni -1.24 2.16 0.03; Ni 1.24 2.16 0.03; Ni 0.00 -1.43 -1.97; Ni 1.24 0.71 -1.97; Ni -1.24 0.71 -1.97"}}, {"site_under_the_outermost_atoms_Å": 2.0, "the_guest_lies": "in the site", "formation_energy_eV": {"rev-vdW-DF2": -1.06, "RPBE": -0.95, "BEEF-vdW": -0.94, "r²SCAN+rVV10": -0.5, "range": "0.56 eV, 65% of their mean size", "signs": "agree"}, "energy_over_that_at_4.0_Å_eV": {"rev-vdW-DF2": -0.31, "RPBE": -0.29, "BEEF-vdW": -0.29, "r²SCAN+rVV10": -0.2, "range": "0.11 eV, 40% of their mean size", "signs": "agree"}, "in_rev-vdW-DF2": {"move_off_the_site_Å": 0.13, "height_over_the_clean_face's_outermost_atoms_Å": -1.86, "nearest_neighbours_Å": {"Ni": [2.48, 2.48, 2.48, 2.49, 2.49, 2.49, 2.49, 2.49, 2.49, 2.59, 2.59, 2.59]}, "bader_charge_e": 1.21, "largest_move_of_a_film_atom_Å": 0.16, "change_of_the_cell's_moment_μB": -4.9, "it_and_its_neighbours_Å": "Nb 0.00 0.00 -1.86; Ni 1.26 -0.72 0.16; Ni -1.26 -0.72 0.15; Ni 0.00 1.45 0.15; Ni 1.25 -2.15 -1.97; Ni 2.49 0.00 -1.97; Ni -1.25 -2.15 -1.97; Ni -2.49 0.00 -1.97; Ni -1.24 2.15 -1.97; Ni 1.24 2.16 -1.97; Ni -1.24 0.72 -4.02; Ni 0.00 -1.44 -4.02; Ni 1.25 0.72 -4.02"}}, {"site_under_the_outermost_atoms_Å": 4.0, "the_guest_lies": "in the site", "formation_energy_eV": {"rev-vdW-DF2": -0.75, "RPBE": -0.67, "BEEF-vdW": -0.65, "r²SCAN+rVV10": -0.3, "range": "0.45 eV, 76% of their mean size", "signs": "agree"}, "in_rev-vdW-DF2": {"move_off_the_site_Å": 0.06, "height_over_the_clean_face's_outermost_atoms_Å": -3.95, "nearest_neighbours_Å": {"Ni": [2.49, 2.49, 2.49, 2.49, 2.49, 2.49, 2.52, 2.52, 2.52, 2.53, 2.53, 2.54]}, "bader_charge_e": 1.18, "largest_move_of_a_film_atom_Å": 0.12, "change_of_the_cell's_moment_μB": -4.5, "it_and_its_neighbours_Å": "Nb 0.00 0.00 -3.95; Ni -1.25 -2.16 -3.97; Ni 1.25 -2.16 -3.97; Ni -2.49 0.00 -3.97; Ni 2.49 0.00 -3.97; Ni -1.24 2.16 -3.97; Ni 1.24 2.16 -3.97; Ni -1.26 -0.73 -1.89; Ni 0.00 1.45 -1.89; Ni 1.26 -0.73 -1.89; Ni 0.00 -1.44 -6.04; Ni -1.25 0.72 -6.04; Ni 1.25 0.72 -6.04"}}], "run_times": ["rev-vdW-DF2 single points on a crystal at several volumes in VASP, 2 runs (1 atoms): 356 to 382 s each on 16 vCPUs (AMD EPYC).", "RPBE single points on a crystal at several volumes in VASP, 2 runs (1 atoms): 25 to 41 s each on 16 vCPUs (AMD EPYC, Intel Xeon).", "BEEF-vdW single points on a crystal at several volumes in VASP, 2 runs (1 atoms): 380 s each on 16 vCPUs (AMD EPYC).", "r²SCAN+rVV10 single points on a crystal at several volumes in VASP, 2 runs (1 atoms): 96 to 106 s each on 16 vCPUs (AMD EPYC).", "a search with the learned potential PET-MAD, 4 runs (54 atoms): 41 to 63 s each on 16 vCPUs (AMD EPYC, Intel Xeon).", "rev-vdW-DF2 relaxation of a slab in VASP, with the learned potential PET-MAD choosing the steps, 5 runs (54 atoms): 1,416 to 2,237 s each on 16 vCPUs (AMD EPYC, Intel Xeon).", "rev-vdW-DF2 single point on a slab in VASP, with Bader's charges by critic2, 4 runs (54 atoms): 3,251 to 4,289 s each on 16 vCPUs (AMD EPYC, Intel Xeon).", "RPBE, BEEF-vdW and r²SCAN+rVV10 single points on a slab in VASP, 4 runs (54 atoms): 8,400 to 14,018 s each on 16 vCPUs (AMD EPYC, Intel Xeon)."]}